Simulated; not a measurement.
{"what": "The passage of one Ta atom through monolayer 1T-PtS₂ with two S vacancies, one in each face and as close as they can be.", "series": ["Metals through monolayer 1T-PtS₂ with two S vacancies, one in each face and as close as they can be (the metal changes)", "Ta through openings in monolayer 1T-PtS₂ (the opening changes)", "Ta through sheets with two chalcogen vacancies, one in each face and as close as they can be (the sheet changes)"], "method": "Plane-wave PAW DFT in our DFT code, with a smooth cutoff about 570 eV, Gaussian smearing of 0.01 eV, a dipole correction and a search for lower electronic states at each minimum and top. Structures, and every value that names no other method, are from r²SCAN+rVV10 on Γ alone, at its own lattice constant. The values of HSE06+rVV10, rev-vdW-DF2, RPBE are single points at those structures, and not their own minima or saddles. HSE06's rVV10 has our DFT code's own fitted damping. RPBE has no dispersion. Each value under energies includes the change that r²SCAN+rVV10 gave on a Γ-centred 3×3 k-mesh. The periodic cell is neutral, with one guest, and the sheet free-standing, with no substrate, metal film or field. Energies are static, with no zero-point or thermal terms, and with collinear spin and no spin–orbit coupling.", "search": "The learned potential PET-MAD-S 1.6 proposed the structures: it dropped the atom on up to ten spots of each face (or of one, where they're alike) and put it at 16 random places in the sheet, all within 3.3 Å of the defect's middle, and relaxed 9 ways through, of which 2 had their minima relaxed in DFT. The minima and tops given here were then relaxed in r²SCAN+rVV10, with every atom free and the cell fixed, the tops by a climbing elastic band. The atom was also dropped into the widest channel in r²SCAN+rVV10 itself. The path is the lowest over all those hops, which may be joined through copies by symmetry. Hops that looked far lower than the highest weren't climbed. No search was made for a path on which one of the sheet's atoms goes on in the guest's place, so a lower route may exist. As the faces are alike, r²SCAN+rVV10 also climbed a band, with no proposal, from one or more of the stops on the lowest path found until then to the same stop turned over, so that the way out could be a copy of the way in. The landings and the path were chosen on the coarser k-mesh. In choosing the deepest minimum, one more within 0.15 eV of the lowest was also compared on the finer one.", "lab_check": "The barriers are unchecked, as we found no measured one for a metal's passage through a known opening. Against related measurements, mostly on supported sheets or bulk crystals, r²SCAN+rVV10 missed two of our marks. Taking a top under the free atom's energy plus 0.3 eV as passable, it gave 4 of 5 reported outcomes (3 of them inferred with DFT's help), but not the only one that was blocked, Au at bilayer silica. For K on graphene it gave a binding 46% (0.46 eV) stronger, and a height just over 7% lower, than those on graphite, against marks of 25% and 7%. It met our marks on 6 bond lengths in graphene's holes (1.2% off on average; 4 are EXAFS fits of N-doped carbon powders) and on adatoms' sites and magnetism (5 of 6 right, but not Co's site).", "known_errors": "The search can miss a lower path or minimum. A second one, with other random starts and twice the effort, moved 5 of 58 random cases' barriers by over 0.1 eV: one down by 0.4 eV (53%), and four up by 8 to 14%. Another learned potential led DFT to a barrier over 0.1 eV lower in 2 of 27 (by 4 to 5%), and to such a deeper minimum in 1 of 28 (by 7% of its binding). Cells about twice as large moved 10 barriers by 0.05 eV on average (1.5% of their mean, but 45% of the smallest), and their binding energies by up to 7%, though the cases that depend most on the k-mesh weren't among them. In 4 cases VASP, on the same structures, differed by up to 0.02 eV in the barrier (at most 8%) and up to 0.13 eV in the binding energy (29% of that one).", "definitions": "A minimum counts if the guest has pulled none of the sheet's atoms from its place and lies within 4.1 Å of the defect's axis, or else only where no other was found. A landing is the lowest such one that an atom dropped from that side relaxed into, which can lie within the sheet, or at which the proposed paths stopped at over 1.8 Å from the middle on that side, if the way from there has the same top. A barrier is the path's top over that landing, so it leaves out the energy to get away again afterwards. The binding energy is the free atom's and the empty sheet's, less that of the deepest minimum that counts, which needn't lie on the path. A height is over the sheet's middle plane, as that lies about the atom. The solid metal is bcc Ta.", "empty_sheet": {"cell": "Pt16S30", "unstrained_lattice_constant_A": 3.524, "faces_are_alike": true, "widest_straight_channel_radius_to_the_nuclei_A": 1.9, "cell_moment_muB": {"r²SCAN+rVV10": 0.0, "HSE06+rVV10": 0.0, "rev-vdW-DF2": 0.0, "RPBE": 0.0}, "highest_filled_and_lowest_empty_level_from_the_upper_vacuum_eV": {"r²SCAN+rVV10": [-6.14, -5.29], "HSE06+rVV10": [-6.33, -5.17]}, "about": "This is the lowest form that was found from starts near the plain cut. One whose atoms have hopped to other sites could be lower.", "largest_move_as_the_opening_relaxed_A": 0.17}, "free_atom_moment_muB": {"r²SCAN+rVV10": 3.0, "HSE06+rVV10": 3.0, "rev-vdW-DF2": 3.0, "RPBE": 3.0}, "outcome": "A trap lies on the path, out of which the atom has to climb about 3.0 eV in r²SCAN+rVV10, more than the barrier from above. In its deepest minimum the guest has taken the site of one Pt, which it has pushed 2.0 Å away. That minimum still counts, as that atom keeps at least half of its bonds.", "energies": {"barrier_from_above_eV": {"r²SCAN+rVV10": 0.2, "HSE06+rVV10": 0.24, "rev-vdW-DF2": 0.03, "RPBE": 0.02}, "binding_energy_eV": {"r²SCAN+rVV10": 8.58, "HSE06+rVV10": 8.56, "rev-vdW-DF2": 8.44, "RPBE": 7.64}, "top_over_the_free_atom_eV": {"r²SCAN+rVV10": -7.09, "HSE06+rVV10": -7.06, "rev-vdW-DF2": -6.83, "RPBE": -5.8}, "top_over_the_deepest_minimum_eV": {"r²SCAN+rVV10": 1.49, "HSE06+rVV10": 1.5, "rev-vdW-DF2": 1.61, "RPBE": 1.84}, "deepest_minimum_over_the_solid_metal_eV": {"r²SCAN+rVV10": -0.28}, "top_over_the_solid_metal_eV": {"r²SCAN+rVV10": 1.21}}, "agreement": {"barrier_from_above": "The 4 functionals span 0.22 eV (110% of r²SCAN+rVV10's value), and agree on the sign.", "binding_energy": "The 4 functionals span 0.94 eV (11% of r²SCAN+rVV10's value), and agree on the sign.", "top_over_the_free_atom": "The 4 functionals span 1.29 eV (18% of r²SCAN+rVV10's value), and agree on the sign."}, "landing_from_above": {"height_A": 1.25, "nearest_neighbours_A": {"Pt": [2.42, 2.42, 2.44]}, "guest_hirshfeld_moment_muB": 0.9, "guest_bader_charge_e": 1.44, "largest_move_of_a_sheet_atom_A": 0.28, "cell_moment_muB": {"r²SCAN+rVV10": 1.0, "HSE06+rVV10": 1.0, "rev-vdW-DF2": 1.0, "RPBE": 1.0}, "highest_filled_and_lowest_empty_level_from_the_upper_vacuum_eV": {"r²SCAN+rVV10": [-5.35, -4.95], "HSE06+rVV10": [-5.8, -4.78]}}, "deepest_minimum": {"height_A": 0.16, "nearest_neighbours_A": {"Pt": [2.4, 2.75, 2.9], "S": [2.41, 2.47, 2.55, 2.62]}, "guest_hirshfeld_moment_muB": 0.01, "guest_bader_charge_e": 2.02, "sheet_bonds_opened": ["Pt–S from 2.39 to 3.38 Å", "Pt–S from 2.39 to 3.87 Å", "Pt–S from 2.32 to 3.00 Å"], "largest_move_of_a_sheet_atom_A": 2.04, "cell_moment_muB": {"r²SCAN+rVV10": 1.0, "HSE06+rVV10": 1.0, "rev-vdW-DF2": 1.0, "RPBE": 1.0}, "highest_filled_and_lowest_empty_level_from_the_upper_vacuum_eV": {"r²SCAN+rVV10": [-5.77, -5.26], "HSE06+rVV10": [-6.2, -5.17]}}, "top_of_the_path": {"height_A": 1.14, "nearest_neighbours_A": {"Pt": [2.33, 2.45, 2.47]}, "guest_hirshfeld_moment_muB": 0.1, "guest_bader_charge_e": 1.67, "sheet_bonds_opened": ["Pt–S from 2.41 to 2.93 Å"], "largest_move_of_a_sheet_atom_A": 0.63, "cell_moment_muB": {"r²SCAN+rVV10": 1.0, "HSE06+rVV10": 1.0, "rev-vdW-DF2": 1.0, "RPBE": 1.0}, "highest_filled_and_lowest_empty_level_from_the_upper_vacuum_eV": {"r²SCAN+rVV10": [-5.55, -5.18], "HSE06+rVV10": [-5.87, -5.08]}, "energy_of_bending_the_sheet_alone_eV": 1.74}, "lower_minimum_with_an_atom_of_the_sheet_out_of_its_place": {"under_the_deepest_that_counts_eV": 1.57, "height_A": -0.03, "from_the_axis_A": 2.22, "nearest_neighbours_A": {"S": [2.3, 2.41, 2.43, 2.44], "Pt": [2.45, 3.12, 3.14]}, "sheet_bonds_opened": ["Pt–S from 2.41 to 4.80 Å", "Pt–S from 2.41 to 3.62 Å", "Pt–S from 2.35 to 3.21 Å", "Pt–S from 2.35 to 3.32 Å"], "sheet_bonds_made": ["Pt–Pt from 3.18 to 2.57 Å", "Pt–Pt from 3.39 to 2.58 Å"]}, "path": {"about": "From above to below, in r²SCAN+rVV10, without the finer mesh. Energies count from the landing from above, and the images' include the smearing's entropy.", "steps": [{"minimum_eV": 0.0, "height_A": 1.25, "nearest_neighbours_A": {"Pt": [2.42, 2.42, 2.44]}}, {"hop": "climbed", "top_eV": 0.24, "images_height_A": [1.25, 1.14, 1.06, 0.76, 0.61, 0.42, 0.1, -0.03], "images_eV": [0.0, 0.24, -0.08, -0.84, -1.38, -2.07, -2.52, -2.78], "images_cell_moment_muB": [1.0, 1.0, 1.0, 1.0, 1.0, 1.0, 1.0, 1.0]}, {"minimum_eV": -2.78, "height_A": -0.03, "nearest_neighbours_A": {"S": [2.3, 2.41, 2.43, 2.44], "Pt": [2.45, 3.12, 3.14]}}, {"hop": "climbed", "top_eV": -1.51, "images_height_A": [-0.03, 0.14, 0.22, 0.3, 0.34, 0.27, 0.13, 0.03, 0.03], "images_eV": [-2.78, -2.51, -2.02, -2.08, -2.02, -1.72, -1.51, -2.3, -2.78], "images_cell_moment_muB": [1.0, 1.0, 1.0, 1.0, 1.0, 1.0, 1.0, 1.0, 1.0], "its_dips_relaxed": [{"minimum_eV": -2.08, "height_A": 0.29, "nearest_neighbours_A": {"S": [2.3, 2.31, 2.34], "Pt": [2.33, 2.9, 2.95]}}]}, {"minimum_eV": -2.78, "height_A": 0.03, "nearest_neighbours_A": {"S": [2.3, 2.41, 2.43, 2.44], "Pt": [2.45, 3.12, 3.14]}}, {"hop": "a copy of another by symmetry", "top_eV": 0.24, "images_height_A": [0.03, -0.1, -0.42, -0.61, -0.76, -1.06, -1.14, -1.25], "images_eV": [-2.78, -2.52, -2.07, -1.38, -0.84, -0.08, 0.24, 0.0], "images_cell_moment_muB": [1.0, 1.0, 1.0, 1.0, 1.0, 1.0, 1.0, 1.0]}, {"minimum_eV": 0.0, "height_A": -1.25, "nearest_neighbours_A": {"Pt": [2.42, 2.42, 2.44]}}], "crosses_this_far_from_the_axis_A": 2.5, "higher_paths_tops_eV": [0.56, 0.91]}, "structures": {"about": "Cartesian positions in Å, from r²SCAN+rVV10, of the guest and of 24 of the sheet's atoms about its way.", "cell": [[14.094, 0.0, 0.0], [-7.047, 12.206, 0.0], [0.0, 0.0, 16.0]], "empty": ["Pt -0.80 1.38 0.00", "Pt -2.62 4.54 0.00", "S -0.84 3.47 1.19", "S -2.58 2.47 -1.19", "Pt 2.62 -4.54 0.00", "Pt 0.80 -1.38 0.00", "S 2.58 -2.47 1.19", "S 0.84 -3.47 -1.19", "Pt 2.59 1.50 -0.08", "S 4.33 0.50 1.22", "S 2.55 -0.49 -1.29", "Pt 0.87 4.53 -0.05", "S 2.60 3.50 1.22", "S 0.85 2.45 -1.29", "S -0.89 5.57 -1.29", "Pt 4.35 -1.51 -0.05", "S 4.42 2.55 -1.22", "Pt -4.35 1.51 0.05", "S -2.55 0.49 1.29", "S -4.33 -0.50 -1.22", "Pt -0.87 -4.53 0.05", "Pt -2.59 -1.50 0.08", "S -0.85 -2.45 1.29", "S -2.60 -3.50 -1.22"], "landing_from_above": ["Ta 0.91 0.53 1.28", "Pt -0.96 1.50 0.09", "Pt -2.65 4.58 -0.01", "S -0.89 3.58 1.24", "S -2.78 2.60 -1.34", "Pt 2.64 -4.58 -0.01", "Pt 0.82 -1.58 0.09", "S 2.66 -2.57 1.24", "S 0.86 -3.71 -1.34", "Pt 2.69 1.55 -0.03", "S 4.41 0.51 1.24", "S 2.55 -0.51 -1.21", "Pt 0.87 4.56 -0.02", "S 2.65 3.56 1.24", "S 0.83 2.47 -1.21", "S -0.88 5.59 -1.27", "Pt 4.39 -1.53 -0.02", "S 4.58 2.65 -1.37", "Pt -4.41 1.53 0.03", "S -2.66 0.51 1.31", "S -4.34 -0.50 -1.22", "Pt -0.88 -4.58 0.03", "Pt -2.60 -1.50 0.09", "S -0.89 -2.56 1.31", "S -2.60 -3.50 -1.22"], "deepest_minimum": ["Ta 2.14 1.09 0.10", "Pt -0.76 1.32 0.14", "Pt -2.64 4.56 0.08", "S -0.88 3.50 1.29", "S -2.66 2.51 -1.13", "Pt 2.60 -4.53 0.06", "Pt 0.75 -1.28 0.04", "S 2.58 -2.46 1.23", "S 0.80 -3.57 -1.17", "Pt 3.36 1.23 -1.96", "S 4.27 0.56 1.23", "S 2.46 -0.87 -1.61", "Pt 0.84 4.53 0.01", "S 2.56 3.36 1.18", "S 0.73 2.50 -1.26", "S -0.91 5.59 -1.19", "Pt 4.31 -1.50 -0.06", "S 4.87 2.83 -1.58", "Pt -4.37 1.52 0.15", "S -2.55 0.49 1.38", "S -4.35 -0.49 -1.12", "Pt -0.90 -4.53 0.15", "Pt -2.62 -1.49 0.17", "S -0.82 -2.39 1.34", "S -2.62 -3.51 -1.13"], "top_of_the_path": ["Ta 0.58 0.83 1.05", "Pt -0.97 1.40 -0.60", "Pt -2.62 4.54 0.04", "S -0.75 3.57 1.36", "S -2.86 2.68 -1.44", "Pt 2.65 -4.57 0.11", "Pt 0.78 -1.48 0.22", "S 2.66 -2.55 1.36", "S 0.89 -3.64 -1.22", "Pt 2.63 1.56 -0.06", "S 4.35 0.54 1.26", "S 2.51 -0.54 -1.15", "Pt 0.89 4.56 -0.04", "S 2.64 3.56 1.21", "S 0.94 2.57 -1.44", "S -0.90 5.58 -1.22", "Pt 4.36 -1.52 0.05", "S 4.59 2.62 -1.34", "Pt -4.41 1.54 -0.04", "S -2.47 0.53 1.03", "S -4.38 -0.51 -1.28", "Pt -0.88 -4.57 0.07", "Pt -2.64 -1.54 0.01", "S -0.96 -2.53 1.33", "S -2.61 -3.56 -1.24"]}, "run_times": ["relaxation with r²SCAN+rVV10 in our DFT code (3 atoms): 8 s on 8 vCPUs (AMD EPYC).", "starting structures, relaxed by the learned potential PET-MAD-S 1.6 (46 atoms): 41 s on 4 vCPUs (AMD EPYC).", "r²SCAN+rVV10 relaxations in our DFT code, with searches for lower electronic states, 26 runs (46 to 47 atoms): 76 to 1,743 s each on 16 vCPUs (AMD EPYC, AMD EPYC 9755, Intel Xeon).", "a search for resting places and paths, by the learned potential PET-MAD-S 1.6 (47 atoms): 1,214 s on 8 vCPUs (AMD EPYC).", "r²SCAN+rVV10 climbing elastic band in our DFT code, with a search for lower electronic states at its top, 6 runs (47 atoms): 775 to 2,462 s each on 16 vCPUs (AMD EPYC, Intel Xeon).", "single points in our DFT code, with searches for lower electronic states, by r²SCAN+rVV10, rev-vdW-DF2, RPBE, 6 runs (1 to 47 atoms): 94 to 1,224 s each on 16 vCPUs (AMD EPYC, AMD EPYC 9755, Intel Xeon).", "HSE06+rVV10 single point in our DFT code, started from r²SCAN+rVV10's, with searches for lower electronic states, 2 runs (47 atoms): 1,336 to 1,468 s each on 16 vCPUs (Intel Xeon).", "HSE06+rVV10 single point in our DFT code, started from r²SCAN+rVV10's, with searches for lower electronic states (47 atoms): 61 s on one H100.", "single points in our DFT code, with searches for lower electronic states, by r²SCAN+rVV10 (46 atoms): 176 s on 16 vCPUs (AMD EPYC).", "HSE06+rVV10 single point in our DFT code, started from r²SCAN+rVV10's, with searches for lower electronic states, 2 runs (1 to 46 atoms): 23 to 42 s each on one H200.", "r²SCAN+rVV10 relaxation of the solid metal in our DFT code (1 atoms): 21 s on 8 vCPUs (AMD EPYC)."]}